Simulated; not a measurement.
{"formula": "Co5Si", "space_group": "Cmmm", "property": "magnetic moments under pressure", "method": {"name": "r²SCAN, from cells of slightly less and more volume with the shape and atoms relaxed, at 0 K", "program": "dft", "known_error": "In our tests of r²SCAN on three strongly magnetic metals, the net moment's fall with pressure was within 12% of the measured one in two of them, but three times too small in YFe₂, and in 29 crystals whose d ln m/d ln V was 1 or more, another meta-GGA found no magnetic order in half, and typically differed by a factor of two in the rest."}, "notes": ["The remaining notes are on the crystal's structure and ground state.", "r²SCAN puts the magnetic metals Cr, Fe and Co too low in energy beside many of their compounds, so one that has been made can seem unstable, most of all where that element is among its competing phases.", "r²SCAN can give a metal moments that are too large, or that the real one lacks, and can choose the wrong order."], "values": {"log_moment_slope_with_log_volume": 0.73, "hydrostatic_bulk_modulus_GPa": 182}, "structure": {"cell": {"a": 3.568, "b": 10.204, "c": 3.578}, "sites": [["Co", "2a", 0, 0, 0], ["Co", "4i", 0, 0.3329, 0], ["Co", "4j", 0, 0.1682, 0.5], ["Si", "2c", 0.5, 0, 0.5]], "relaxed_in": "r²SCAN", "starting_structure": "a calculated one from the Alexandria database"}, "ground_state": {"method": "r²SCAN", "program": "dft", "energy_above_hull_meV_per_atom": 74, "magnetic_order": "ferromagnetic"}, "notes_on_the_results": {"notes": ["With 2% less and more volume (steps of 0.02 in ln V), and the shape and atoms relaxed, in the same magnetic order, the pressure changes by +3.67 and −3.62 GPa, which is a bulk modulus of 182 GPa. Each 1% of volume changes a by 0.38%, b by 0.25% and c by 0.37%.", "The integral of the spin density's size, which is 1.54 μB per atom, changes by −1.61% when squeezed and by +1.30% when stretched, so d ln m/d ln V is 0.73. The net moment changes by −0.173 and +0.129 μB per formula unit."]}, "run_times": {"this_property": ["r²SCAN relaxation in a fixed cell, 8 runs (6 atoms, 1,350 k-points, spin-polarised): from 13 s (1 step) to 26 s (3 steps) on 16 vCPUs (AMD EPYC), summing to 2.8 min."]}}